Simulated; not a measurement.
{"formula": "SrNi10P6", "space_group": "Pnma", "property": "optical response and colour of a metal", "method": {"name": "r²SCAN", "program": "dft", "known_error": "In our tests on 21 metals, its reflectance near 633 nm missed the measured one by 4 percentage points in the median, but by 19 to 28 in copper, TiN and AuAl₂, and in an earlier test by 38 in VN."}, "notes": ["The spectrum is that of independent particles, without local fields or spin–orbit coupling. The free electrons' damping isn't calculated, but taken as 0.1 eV. The transitions between bands are smeared by 0.1 eV, and their lifetimes, which would smooth peaks and dips, are left out.", "A reflectance is a flat surface's at normal incidence, and the colour is that of its mirror reflection in daylight. They and ε are means over polarisations. The film is free-standing and has that mean ε, and the sunlight is AM1.5G. The sphere is far smaller than the wavelength, and a value for a range is a mean over photon energy.", "The lowest plasmon is taken as the first energy at which ε₁ rises through zero with an ε₂ under 2, or under 5 if that zero is sharp. The strongest peak of energy loss can lie far higher. Over 8 eV ε₁ often grazes zero, so the plasmon can be many eV wide, and another zero could have counted. Its energy hasn't been tested against measurement."], "values": {"unscreened_plasma_energy_of_free_electrons_eV": 1.62, "least_unscreened_plasma_energy_over_polarisations_eV": 1.32, "polarisation_of_plasmon_and_onset": "along b", "lowest_plasmon_eV": 18.93, "interband_onset_eV": null, "reflectance_percent": {"450 nm": 47, "550 nm": 54, "633 nm": 57, "650 nm": 58}, "permittivity_at_633_nm": {"ε1": -4.5, "ε2": 18}, "interband_ε2": {"0.5 eV": 74, "0.75 eV": 54, "1 eV": 41, "1.25 eV": 32, "1.5 eV": 29, "2 eV": 17, "3 eV": 9.5, "5 eV": 6.8}, "plasmonic_quality_−ε1/ε2_at_633_nm": 0.25, "colour_CIELAB": {"L*": 78, "a*": 1, "b*": 6, "C*": 6}, "sunlight_absorbed_by_an_opaque_piece_percent": 42, "daylight_through_a_10_nm_film_percent": 29, "width_of_hyperbolic_range_eV": 0.0, "absorption_of_a_small_sphere_in_water_um2_per_um3": {"400 to 700 nm": 20, "700 to 1350 nm": 4.8}, "mean_interband_ε2_from_800_to_2500_nm": 43}, "structure": {"cell": {"a": 15.918, "b": 6.401, "c": 8.663}, "sites": [["Sr", "4c", 0.2491, 0.25, 0.0185], ["Ni", "4c", 0.0524, 0.25, 0.2248], ["Ni", "4c", 0.2052, 0.25, 0.3951], ["Ni", "4c", 0.2924, 0.25, 0.6342], ["Ni", "4c", 0.4615, 0.25, 0.808], ["Ni", "8d", 0.0753, 0.5513, 0.0478], ["Ni", "8d", 0.0769, 0.05, 0.4869], ["Ni", "8d", 0.0841, 0.5007, 0.7671], ["P", "4c", 0.0426, 0.25, 0.9425], ["P", "4c", 0.1568, 0.25, 0.6457], ["P", "4c", 0.3408, 0.25, 0.3876], ["P", "4c", 0.4592, 0.25, 0.082], ["P", "8d", 0.1447, 0.5081, 0.2683]], "relaxed_in": "r²SCAN", "starting_structure": "a measured one from the Crystallography Open Database"}, "ground_state": {"method": "r²SCAN", "program": "dft", "energy_above_hull_meV_per_atom": 3, "magnetic_order": "none"}, "notes_on_the_results": {"notes": ["The free electrons' plasma energy is 1.62 eV (1.3 along a, 2.0 along b and 1.5 along c). The plasmon is given for light polarised along b, where the crystal conducts best. That polarisation's ε₁ first rises through zero at 3.53 eV, but with an ε₂ of 8.1 that is too damped to count as a plasmon. The lowest zero that is sharp, or has little loss, is the plasmon at 18.93 eV.", "For light polarised along b, the ε₂ of the transitions between bands is already over 1 at 0.3 eV, the lowest energy that is looked at, so no onset is given. A clear window, in which it stays under 1 just above the plasmon, is looked for only where the plasmon lies under 5 eV.", "At 633 nm, depending on the polarisation, it reflects 59% along a, 59% along b and 54% along c, a contrast of 5 points.", "The absorption of a small sphere of it in water has no strong, clear peak between 0.5 and 5 eV, but rises to 59 μm² per μm³ by 5 eV. The sphere's plasmon needs ε₁ near −3.5 and a small ε₂.", "From 0.3 eV, the lowest energy that is looked at, to 1.47 eV, ε₁ is negative for one polarisation and positive for another, and that is the widest of several such stretches. But to count as hyperbolic it has to be larger in size than ε₂ in both, and no such range is 0.05 eV wide. Within that stretch it comes nearest at 0.96 eV, where ε is 13 + 40i along a, −17 + 47i along b and 5.0 + 41i along c."]}, "run_times": {"this_property": ["r²SCAN single point with independent-particle optics (68 atoms, 105 k-points, 936 bands, k·p interpolation between the k-points): 10 min on 16 vCPUs (AMD EPYC)."]}}